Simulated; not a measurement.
{"formula": "Mg(OH)2", "space_group": "P-3m1", "property": "the cohesive energy, and the share of it that comes from correlation", "method": {"name": "AFQMC on cohesion, starting from the crystal as relaxed in r²SCAN+rVV10", "program": "Our DFT code; VASP 6.6.1", "as_run": ["Our DFT code calculated the energy by auxiliary-field quantum Monte Carlo (AFQMC) for the structure that r²SCAN+rVV10 relaxed, in a supercell of 15 atoms at one k-point, with a basis made from PBEsol's orbitals. VASP carried it to the infinite crystal by the random-phase approximation (RPA) on Hartree–Fock orbitals."], "by_quantity": ["cohesive energy: AFQMC"], "in_general": "Auxiliary-field quantum Monte Carlo (AFQMC), without a constraint, in a supercell of up to 168 electrons, carried to the infinite crystal by Hartree–Fock and the random-phase approximation (RPA). It leaves out vibrations and spin–orbit coupling. Our DFT code does the random walk, with harder atomic datasets than a ground state's, at their own cutoff. VASP gives Hartree–Fock and the RPA. Our own scripts choose the supercells, extrapolate in the basis and the k-mesh, and add the parts.", "caveats": ["The error is judged from tests against measurements, the walk's noise and the supercell's shape."]}, "notes": ["Our DFT code calculated the energy by auxiliary-field quantum Monte Carlo (AFQMC) for the structure that r²SCAN+rVV10 relaxed, in a supercell of 15 atoms at one k-point, with a basis made from PBEsol's orbitals. VASP carried it to the infinite crystal by the random-phase approximation (RPA) on Hartree–Fock orbitals.", "The error is judged from tests against measurements, the walk's noise and the supercell's shape. Much of it cancels between two forms of one formula, whose corrections have differed by about 0.02 eV per atom in our runs. The walk had 156 orbitals, and was carried to a complete basis by walking with more for each electron in a cell of 5 atoms."], "caution": "Some of these results are doubtful; see the notes after them.", "values": {"cohesive_energy_by_AFQMC_in_eV_per_atom": 4.28, "correction_by_AFQMC_to_the_cohesive_energy_in_eV_per_atom": -0.07, "share_of_the_cohesive_energy_that_comes_from_correlation_in_%": 31}, "structure": {"cell": {"a": 3.134, "c": 4.612}, "sites": [["Mg", "1a", 0, 0, 0], ["O", "2d", "1/3", "2/3", 0.2249], ["H", "2d", "1/3", "2/3", 0.4333]], "relaxed_in": "r²SCAN+rVV10", "starting_structure": "a measured one from the Crystallography Open Database"}, "notes_on_the_results": {"notes": ["Cohesive energy by AFQMC: 4.28 ± 0.06 eV per atom, from free atoms that are calculated in the same way, without zero-point motion.", "r²SCAN+rVV10 itself gives 4.35 eV per atom, so the correction by AFQMC is −0.07 ± 0.06.", "That correction is under twice its error, so it doesn't quite settle whether the two methods disagree.", "On the same structure, Hartree–Fock gives 2.94 eV per atom, and with the RPA's correlation on its orbitals it gives 4.00. The walk adds 0.28 to that, since the RPA overstates the free atoms' correlation more than the crystal's. So correlation gives 31 ± 1% of the cohesive energy."], "on_the_method": {"uncertainty_of_the_calculation": {"cohesive energy": "0.06 eV per atom"}}}, "run_times": {"this_calculation": ["Our DFT code, PBEsol ground state (5 atoms, 75 k-points): 1 s on 4 vCPUs (Intel Xeon).", "Our DFT code, free-projection AFQMC energy with its PBEsol orbitals, 4 runs (1 k-point): from 21 s (5 atoms, 16 correlated electrons, 52 orbitals, statistical error of 0.6 meV per atom) to 7.3 min (5 atoms, 16 correlated electrons, 184 orbitals, statistical error of 0.7 meV per atom) on 16 vCPUs (Intel Xeon), summing to 16 min."]}}